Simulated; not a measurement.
{"material": "amorphous SiO₂/largely crystalline HfO₂ with an oxide layer of 50% Ca and 50% Nb, at 3.6×10¹⁴ cations/cm²", "family": "thinner and thicker dipole layers between amorphous silica and largely crystalline hafnia", "design": {"dopant": "Ca", "codopant": "Nb", "share": 50, "cations": 4}, "added_cations_1e14_per_cm2": {"Ca": 1.81, "Nb": 1.81}, "method": "Learned potentials made this structure. NEP89 quenched the two films, and PET-MAD relaxed them, and then, with every mass set to 25 u, melted the middle of the stack at 5000 K, held it at 3200 K for 4.5 ps, cooled it to 1400 K in 9 ps and then to 100 K, and relaxed it. r²SCAN at 500 eV (PAW, Γ point, dipole correction) then relaxed it for up to 12 steps, towards 0.12 eV/Å. Atoms tagged 0 stayed where the potentials put them, and those tagged 2 moved as one body. The undoped stacks' and crystalline oxides' values were calculated beforehand in the DFT code, with the same PAW files. A threshold shift is the vacuum step of a blank, which is the same stack with a layer of HfO₂, less this stack's. The blank's layer has as many cations as this one. What HSE06 adds to the blank is taken from a blank with eight. No cell was tested for whether bonds still join the silica to the hafnia.", "check_against_measurements": "At this dose the method failed its check. With La, Al and Y, mean shifts from the blank were 0.165 V off, where predicting no shift gives 0.166, though the three came out in the measured order. From the stack with no layer, which wasn't the check's zero, they were 0.05 V off. The measured values were interpolated or scaled from other doses, and the other elements and quantities are unchecked at this one. No measured shift was compared for Ca. No measured shift was compared for Nb.", "limits": "There is no silicon channel, gate metal or fixed charge, and the layer was put at the interface by hand. The potentials have no explicit long-range electrostatics. PET-MAD's energies favour large dipoles more than r²SCAN's do, so it probably exaggerates differences between layers. The slab's free faces can set its gap. The melt's height is fixed by an assumed volume for each oxide, which the added thickness mostly repeats.", "note": "This is one small glass. Its step scatters from glass to glass by 0.6 to 1.2 V, depending on the layer, so only the mean of many is a prediction. A state's shares are as the DFT code divides it among the atoms, and another division would give other shares.", "zero_of_the_shifts": "The blank only adds HfO₂ to HfO₂, which should shift nothing, yet its vacuum step lies 0.21 ± 0.05 V from that of the stack with no layer, for an unknown cause. So the zero of these shifts is unsure by about that much, and those from the blank were mostly more negative than the measured ones.", "threshold_shift_of_all_cells_V": {"mean": -0.224, "standard_error": 0.067, "cells": 128, "mean_from_the_stack_with_no_layer": -0.011}, "r2SCAN": {"vacuum_step_hafnia_less_silica_eV": -0.996, "slab_gap_eV": 3.281, "highest_filled_state_shares": {"Si": 0.0, "O": 0.95, "Hf": 0.04, "Nb": 0.0, "Ca": 0.0}, "lowest_empty_state_shares": {"Si": 0.0, "O": 0.33, "Hf": 0.08, "Nb": 0.59, "Ca": 0.0}, "threshold_shift_V": 0.308, "largest_force_left_eV_per_angstrom": 0.088, "dopants": {"Ca": {"effective_coordination_number": 4.55, "oxygen_bond_angstrom": 2.319, "share_of_its_oxygens_on_Si": 0.11, "share_of_its_oxygens_on_Hf": 0.89}, "Nb": {"effective_coordination_number": 5.67, "oxygen_bond_angstrom": 1.992, "share_of_its_oxygens_on_Si": 0.08, "share_of_its_oxygens_on_Hf": 1.0}}, "Si_O_Si_bridges": 45, "oxygens_on_one_Si": 6, "O_O_bonds": 0}, "structure_from_the_learned_potentials": {"cell_angstrom": [10.5, 10.5, 28.0], "elements": "Si O O O O O O O O O Si O Si O O Si Si Si O O O O Si O O O O O Si O O Si O O O Si Si O O O O O O O O Si O Si O O Si Si Si O Si Si Si Si O O Si O O Si O O O Si O O Si O O O Hf Hf Hf O O Hf Hf O O O O Hf O O O Hf O O Hf O O O Hf O O Hf Hf Hf O Hf O O O O Hf O Hf O O O Hf Hf O O O O Hf O Hf O Hf O O O O Hf O O O O O O O Hf O O O O Hf Hf Nb Nb O O O O O Ca O Ca O", "tags": "10111111100010110000100100100100111111000100100010111111100011001100011121121111111122221112121212122121122122222111212221212212122211211121122211111111111", "positions_angstrom": [[6.943, 4.451, 11.778], [1.604, 3.578, 8.659], [9.018, 1.631, 9.614], [0.07, 3.229, 10.832], [7.916, 5.725, 12.078], [8.1, 9.638, 9.781], [7.278, 0.432, 11.875], [5.858, 4.834, 10.579], [5.529, 9.472, 10.575], [5.848, 6.997, 9.022], [1.526, 3.075, 7.126], [8.261, 9.441, 5.394], [9.268, 2.332, 11.022], [1.726, 1.472, 7.06], [9.886, 7.457, 11.793], [0.426, 7.81, 13.007], [8.939, 3.014, 6.041], [4.393, 4.19, 7.068], [9.164, 0.213, 7.518], [5.529, 4.785, 6.009], [4.111, 1.218, 10.3], [5.599, 0.946, 6.223], [9.341, 0.075, 5.9], [0.579, 9.467, 12.953], [7.541, 5.536, 7.579], [2.897, 3.779, 6.462], [4.411, 2.087, 12.711], [0.413, 10.182, 5.638], [8.28, 0.438, 8.838], [1.855, 7.249, 12.382], [4.138, 5.215, 8.3], [7.196, 8.347, 6.027], [1.327, 5.355, 10.63], [7.405, 8.222, 11.841], [0.52, 10.142, 10.348], [0.626, 0.179, 11.899], [1.536, 9.195, 9.482], [6.308, 4.155, 13.225], [1.435, 9.415, 7.878], [3.192, 10.084, 5.99], [8.231, 4.339, 5.337], [9.785, 1.192, 12.158], [5.116, 2.912, 7.764], [6.744, 0.899, 8.553], [8.412, 6.778, 9.743], [7.1, 5.345, 6.019], [7.702, 2.66, 7.064], [7.386, 6.855, 8.523], [2.982, 9.44, 10.155], [7.171, 6.848, 5.339], [1.437, 3.829, 10.244], [4.875, 5.83, 9.65], [3.31, 1.87, 11.543], [7.96, 3.187, 11.459], [4.341, 10.204, 9.802], [8.433, 7.053, 11.328], [7.058, 9.605, 11.04], [1.708, 10.411, 6.622], [7.702, 8.119, 7.556], [9.097, 1.572, 5.249], [4.741, 1.405, 14.158], [5.125, 2.579, 15.298], [4.488, 10.1, 8.219], [6.295, 1.896, 7.361], [1.352, 7.632, 9.749], [1.998, 1.03, 12.032], [5.653, 8.899, 6.044], [4.717, 10.113, 6.61], [10.487, 3.394, 6.552], [2.747, 3.282, 11.017], [2.115, 6.721, 10.862], [3.712, 6.483, 10.57], [4.668, 5.986, 22.751], [1.212, 5.985, 19.052], [2.149, 1.765, 15.741], [6.107, 9.489, 21.224], [6.612, 3.978, 15.168], [5.811, 5.9, 15.477], [1.323, 0.474, 16.98], [7.846, 0.875, 18.618], [2.439, 7.63, 18.533], [0.436, 2.295, 15.028], [1.189, 7.99, 17.097], [6.294, 0.838, 17.282], [2.227, 5.988, 22.7], [0.857, 2.488, 21.219], [9.919, 9.487, 22.751], [4.992, 0.738, 20.933], [3.869, 0.729, 17.137], [7.889, 0.785, 13.737], [8.778, 2.739, 18.427], [10.241, 7.738, 20.936], [5.097, 9.556, 17.569], [4.994, 7.737, 20.937], [1.08, 9.546, 19.112], [10.243, 4.238, 20.935], [9.555, 2.745, 16.411], [2.227, 2.488, 22.692], [5.977, 0.397, 14.237], [8.773, 4.236, 22.328], [6.11, 2.487, 21.229], [7.637, 4.389, 18.54], [9.919, 5.987, 22.75], [7.839, 7.815, 18.594], [1.195, 2.36, 19.122], [4.993, 4.236, 20.936], [2.268, 0.735, 20.737], [8.774, 6.01, 18.667], [0.858, 5.988, 21.225], [2.227, 9.491, 22.697], [3.521, 4.235, 22.325], [7.478, 2.49, 22.707], [7.521, 4.233, 20.744], [8.059, 2.494, 14.89], [2.026, 4.118, 18.482], [10.326, 9.543, 17.437], [7.52, 0.743, 20.744], [0.52, 4.05, 17.129], [7.52, 7.737, 20.743], [4.668, 9.487, 22.748], [3.521, 0.736, 22.322], [8.906, 9.58, 18.923], [6.107, 5.986, 21.226], [5.824, 4.133, 17.257], [3.522, 7.736, 22.326], [7.477, 9.491, 22.697], [9.036, 8.042, 16.916], [2.271, 4.239, 20.738], [8.273, 4.484, 16.435], [8.772, 7.737, 22.327], [9.921, 2.486, 22.748], [10.241, 0.737, 20.933], [10.336, 7.214, 14.368], [6.435, 7.95, 17.054], [4.668, 2.485, 22.751], [8.644, 9.791, 14.503], [3.625, 9.425, 18.918], [2.434, 0.675, 18.722], [7.478, 5.988, 22.699], [6.361, 2.509, 19.105], [6.226, 6.129, 18.9], [2.27, 7.737, 20.742], [0.858, 9.488, 21.223], [8.773, 0.737, 22.327], [5.185, 6.304, 17.203], [4.942, 2.366, 17.634], [6.37, 9.494, 19.107], [3.068, 3.193, 16.844], [3.998, 7.847, 17.013], [3.31, 0.77, 14.539], [3.786, 2.395, 19.065], [8.111, 7.799, 14.842], [3.539, 5.699, 18.068], [10.345, 6.188, 16.767], [9.186, 0.766, 17.008]]}, "structure_after_r2SCAN": {"cell_angstrom": [10.5, 10.5, 28.0], "elements": "Si O O O O O O O O O Si O Si O O Si Si Si O O O O Si O O O O O Si O O Si O O O Si Si O O O O O O O O Si O Si O O Si Si Si O Si Si Si Si O O Si O O Si O O O Si O O Si O O O Hf Hf Hf O O Hf Hf O O O O Hf O O O Hf O O Hf O O O Hf O O Hf Hf Hf O Hf O O O O Hf O Hf O O O Hf Hf O O O O Hf O Hf O Hf O O O O Hf O O O O O O O Hf O O O O Hf Hf Nb Nb O O O O O Ca O Ca O", "tags": "10111111100010110000100100100100111111000100100010111111100011001100011121121111111122221112121212122121122122222111212221212212122211211121122211111111111", "positions_angstrom": [[6.975, 4.469, 11.728], [1.604, 3.578, 8.659], [9.016, 1.638, 9.604], [0.098, 3.211, 10.823], [7.982, 5.716, 12.041], [8.1, 9.64, 9.783], [7.267, 0.42, 11.88], [5.904, 4.84, 10.521], [5.524, 9.465, 10.579], [5.848, 6.997, 9.022], [1.526, 3.075, 7.126], [8.261, 9.441, 5.394], [9.287, 2.333, 11.009], [1.726, 1.472, 7.06], [9.904, 7.534, 11.742], [0.423, 7.848, 12.984], [8.939, 3.014, 6.041], [4.393, 4.19, 7.068], [9.164, 0.213, 7.518], [5.529, 4.785, 6.009], [4.107, 1.215, 10.257], [5.599, 0.946, 6.223], [9.341, 0.075, 5.9], [0.622, 9.499, 12.95], [7.541, 5.536, 7.579], [2.897, 3.779, 6.462], [4.442, 2.11, 12.641], [0.413, 10.182, 5.638], [8.28, 0.438, 8.838], [1.852, 7.258, 12.379], [4.138, 5.215, 8.3], [7.196, 8.347, 6.027], [1.311, 5.357, 10.646], [7.403, 8.207, 11.827], [0.524, 10.13, 10.338], [0.641, 0.194, 11.875], [1.542, 9.183, 9.478], [6.264, 4.225, 13.139], [1.435, 9.415, 7.878], [3.192, 10.084, 5.99], [8.231, 4.339, 5.337], [9.79, 1.186, 12.134], [5.116, 2.912, 7.764], [6.744, 0.899, 8.553], [8.428, 6.786, 9.725], [7.1, 5.345, 6.019], [7.702, 2.66, 7.064], [7.386, 6.855, 8.523], [2.985, 9.425, 10.158], [7.171, 6.848, 5.339], [1.45, 3.839, 10.239], [4.881, 5.827, 9.641], [3.324, 1.892, 11.495], [7.98, 3.184, 11.457], [4.34, 10.193, 9.798], [8.461, 7.066, 11.309], [7.055, 9.599, 11.037], [1.708, 10.411, 6.622], [7.702, 8.119, 7.556], [9.097, 1.572, 5.249], [4.715, 1.468, 14.112], [5.07, 2.688, 15.206], [4.488, 10.1, 8.219], [6.295, 1.896, 7.361], [1.369, 7.616, 9.732], [1.999, 1.07, 11.98], [5.653, 8.899, 6.044], [4.717, 10.113, 6.61], [10.487, 3.394, 6.552], [2.783, 3.314, 10.982], [2.118, 6.715, 10.862], [3.715, 6.458, 10.576], [4.59, 6.156, 22.607], [1.151, 6.155, 18.897], [2.106, 1.918, 15.601], [6.029, 9.659, 21.08], [6.568, 4.098, 15.073], [5.82, 6.056, 15.344], [1.234, 0.656, 16.842], [7.773, 1.027, 18.482], [2.372, 7.793, 18.376], [0.383, 2.43, 14.897], [1.137, 8.172, 16.946], [6.207, 1.005, 17.168], [2.148, 6.158, 22.556], [0.778, 2.658, 21.075], [9.841, 9.658, 22.606], [4.914, 0.909, 20.789], [3.782, 0.9, 17.015], [7.867, 0.849, 13.722], [8.71, 2.893, 18.3], [10.163, 7.908, 20.792], [5.014, 9.717, 17.428], [4.915, 7.907, 20.793], [0.998, 9.717, 18.964], [10.164, 4.409, 20.791], [9.513, 2.895, 16.292], [2.148, 2.659, 22.548], [5.954, 0.463, 14.235], [8.694, 4.407, 22.184], [6.032, 2.658, 21.085], [7.573, 4.541, 18.403], [9.841, 6.158, 22.606], [7.768, 7.976, 18.46], [1.123, 2.525, 18.976], [4.914, 4.407, 20.792], [2.19, 0.906, 20.593], [8.689, 6.166, 18.556], [0.78, 6.159, 21.08], [2.148, 9.662, 22.553], [3.442, 4.406, 22.181], [7.399, 2.661, 22.562], [7.442, 4.404, 20.6], [8.003, 2.609, 14.807], [1.964, 4.28, 18.336], [10.242, 9.704, 17.284], [7.442, 0.914, 20.6], [0.465, 4.21, 16.995], [7.441, 7.908, 20.599], [4.589, 9.657, 22.604], [3.442, 0.906, 22.178], [8.838, 9.736, 18.786], [6.028, 6.157, 21.082], [5.761, 4.292, 17.121], [3.443, 7.906, 22.182], [7.399, 9.662, 22.553], [8.973, 8.172, 16.802], [2.192, 4.41, 20.594], [8.231, 4.634, 16.31], [8.694, 7.908, 22.183], [9.842, 2.657, 22.604], [10.163, 0.908, 20.788], [10.284, 7.257, 14.319], [6.372, 8.119, 16.897], [4.59, 2.656, 22.607], [8.622, 9.85, 14.466], [3.554, 9.589, 18.776], [2.342, 0.836, 18.583], [7.399, 6.159, 22.555], [6.292, 2.687, 18.966], [6.14, 6.304, 18.742], [2.192, 7.908, 20.598], [0.779, 9.658, 21.079], [8.695, 0.908, 22.183], [5.125, 6.468, 17.046], [4.87, 2.528, 17.515], [6.3, 9.653, 18.959], [3.0, 3.353, 16.713], [3.932, 8.012, 16.864], [3.27, 0.848, 14.453], [3.714, 2.568, 18.944], [7.984, 7.86, 14.781], [3.474, 5.861, 17.898], [10.3, 6.338, 16.637], [9.098, 0.919, 16.876]]}, "run_times": ["melt and quench of 2 cells with the learned potential PET-MAD, 64 runs (155 atoms): 2,238 to 5,243 s each on 4 vCPUs (AMD EPYC, Intel Xeon).", "r²SCAN relaxation, 128 runs (155 atoms): 98 to 640 s each on 16 vCPUs (AMD EPYC, Intel Xeon).", "HSE06 single point, 4 runs (155 atoms): 400 to 647 s each on 16 vCPUs (AMD EPYC)."]}